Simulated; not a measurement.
{"formula": "MoGaAl4", "space_group": "P6_322", "property": "optical response and colour of a metal", "method": {"name": "r²SCAN", "program": "dft", "known_error": "In our tests on 21 metals, its reflectance near 633 nm missed the measured one by 4 percentage points in the median, but by 19 to 28 in copper, TiN and AuAl₂, and in an earlier test by 38 in VN."}, "notes": ["The spectrum is that of independent particles, without local fields or spin–orbit coupling. The free electrons' damping isn't calculated, but taken as 0.1 eV. The transitions between bands are smeared by 0.1 eV, and their lifetimes, which would smooth peaks and dips, are left out.", "A reflectance is a flat surface's at normal incidence, and the colour is that of its mirror reflection in daylight. They and ε are means over polarisations. The film is free-standing and has that mean ε, and the sunlight is AM1.5G. The sphere is far smaller than the wavelength, and a value for a range is a mean over photon energy.", "The lowest plasmon is taken as the first energy at which ε₁ rises through zero with an ε₂ under 2, or under 5 if that zero is sharp. The strongest peak of energy loss can lie far higher. Over 8 eV ε₁ often grazes zero, so the plasmon can be many eV wide, and another zero could have counted. Its energy hasn't been tested against measurement."], "structure": {"cell": {"a": 4.895, "c": 8.751}, "sites": [["Mo", "2c", "1/3", "2/3", 0.25], ["Ga", "2d", "1/3", "2/3", 0.75], ["Al", "2b", 0, 0, 0.25], ["Al", "6g", 0.6623, 0, 0]], "relaxed_in": "r²SCAN", "starting_structure": "a calculated one, made by putting other elements into a structure from the Materials Project or the Crystallography Open Database and relaxing it with the learned potential PET-OMat"}, "values": {"unscreened_plasma_energy_of_free_electrons_eV": 3.73, "least_unscreened_plasma_energy_over_polarisations_eV": 3.41, "polarisation_of_plasmon_and_onset": "across c", "lowest_plasmon_eV": 17.52, "interband_onset_eV": null, "reflectance_percent": {"450 nm": 57, "550 nm": 60, "633 nm": 56, "650 nm": 55}, "permittivity_at_633_nm": {"ε1": 26, "ε2": 33}, "interband_ε2": {"0.5 eV": 13, "0.75 eV": 14, "1 eV": 24, "1.25 eV": 23, "1.5 eV": 23, "2 eV": 35, "3 eV": 31, "5 eV": 16}, "colour_CIELAB": {"L*": 81, "a*": -2, "b*": 2, "C*": 2}, "sunlight_absorbed_by_an_opaque_piece_percent": 45, "daylight_through_a_10_nm_film_percent": 12, "width_of_hyperbolic_range_eV": 0.0, "absorption_of_a_small_sphere_in_water_um2_per_um3": {"400 to 700 nm": 6.4, "700 to 1350 nm": 2.9}, "mean_interband_ε2_from_800_to_2500_nm": 20}, "ground_state": {"method": "r²SCAN", "program": "dft", "energy_above_hull_meV_per_atom": 31, "magnetic_order": "none"}, "notes_on_the_results": {"notes": ["The free electrons' plasma energy is 3.73 eV (3.9 across c and 3.4 along c). The plasmon is given for light polarised across c, where the crystal conducts best. That polarisation's ε₁ first rises through zero at 0.69 eV, but with an ε₂ of 22 that is too damped to count as a plasmon. The lowest zero that is sharp, or has little loss, is the plasmon at 17.52 eV.", "Up to 8 eV, the mean ε₂ of the transitions between bands has local peaks of 36 at 2.1 eV and 32 at 3.2 eV. For light polarised across c, the ε₂ of the transitions between bands is already over 1 at 0.3 eV, the lowest energy that is looked at, so no onset is given. A clear window, in which it stays under 1 just above the plasmon, is looked for only where the plasmon lies under 5 eV.", "At 633 nm, by axis, ε is 24 + 22i across c and 30 + 55i along c. Depending on the polarisation, it reflects 52% across c and 65% along c, a contrast of 13 points.", "The absorption of a small sphere of it in water has no strong, clear peak between 0.5 and 5 eV, but rises to 23 μm² per μm³ by 5 eV. The sphere's plasmon needs ε₁ near −3.5 and a small ε₂.", "From 2.12 eV to 2.81 eV, ε₁ is negative for one polarisation and positive for another, and that is the widest of several such stretches. But to count as hyperbolic it has to be larger in size than ε₂ in both, and no such range is 0.05 eV wide. Within that stretch it comes nearest at 2.32 eV, where ε is 21 + 30i across c and −8.9 + 34i along c."]}, "run_times": {"this_property": ["r²SCAN single point with independent-particle optics (12 atoms, 405 k-points, 106 bands, k·p interpolation between the k-points): 91 s on 4 vCPUs (AMD EPYC)."]}}